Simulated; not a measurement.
{"material": "amorphous SiO₂/largely crystalline HfO₂ with an oxide layer of 50% Ba and 50% Mg, at 10.9×10¹⁴ cations/cm²", "family": "thinner and thicker dipole layers between amorphous silica and largely crystalline hafnia", "design": {"dopant": "Ba", "codopant": "Mg", "share": 50, "cations": 12}, "added_cations_1e14_per_cm2": {"Ba": 5.44, "Mg": 5.44}, "method": "Learned potentials made this structure. NEP89 quenched the two films, and PET-MAD relaxed them, and then, with every mass set to 25 u, melted the middle of the stack at 5000 K, held it at 3200 K for 4.5 ps, cooled it to 1400 K in 9 ps and then to 100 K, and relaxed it. r²SCAN at 500 eV (PAW, Γ point, dipole correction) then relaxed it for up to 12 steps, towards 0.12 eV/Å. Atoms tagged 0 stayed where the potentials put them, and those tagged 2 moved as one body. The undoped stacks' and crystalline oxides' values were calculated beforehand in the DFT code, with the same PAW files. A threshold shift is the vacuum step of a blank, which is the same stack with a layer of HfO₂, less this stack's. The blank's layer has as many cations as this one. What HSE06 adds to the blank is taken from a blank with eight. No cell was tested for whether bonds still join the silica to the hafnia.", "check_against_measurements": "At this dose the method failed its check. With La, Al and Y, mean shifts from the blank were 0.37 V off, where predicting no shift gives 0.29, though the three came out in the measured order. From the stack with no layer, which wasn't the check's zero, they were 0.20 V off. The measured values were interpolated or scaled from other doses, and the other elements and quantities are unchecked at this one. No measured shift was compared for Ba. Measured with Mg alone, in other stacks: −0.2 V (Ritzenthaler et al., ICICDT 2015) and −0.5 V (Sato et al., VLSI Symposium 2008), both at unknown doses.", "limits": "There is no silicon channel, gate metal or fixed charge, and the layer was put at the interface by hand. The potentials have no explicit long-range electrostatics. PET-MAD's energies favour large dipoles more than r²SCAN's do, so it probably exaggerates differences between layers. The slab's free faces can set its gap. The melt's height is fixed by an assumed volume for each oxide, which the added thickness mostly repeats.", "note": "This is one small glass. Its step scatters from glass to glass by 0.6 to 1.2 V, depending on the layer, so only the mean of many is a prediction. A state's shares are as the DFT code divides it among the atoms, and another division would give other shares.", "zero_of_the_shifts": "The blank only adds HfO₂ to HfO₂, which should shift nothing, yet its vacuum step lies 0.41 ± 0.05 V from that of the stack with no layer, for an unknown cause. So the zero of these shifts is unsure by about that much, and those from the blank were mostly more negative than the measured ones.", "threshold_shift_of_all_cells_V": {"mean": -1.386, "standard_error": 0.094, "cells": 127, "mean_from_the_stack_with_no_layer": -0.976}, "r2SCAN": {"vacuum_step_hafnia_less_silica_eV": -2.499, "slab_gap_eV": 2.494, "highest_filled_state_shares": {"O": 0.94, "Si": 0.05, "Hf": 0.0, "Ba": 0.01, "Mg": 0.01}, "lowest_empty_state_shares": {"O": 0.4, "Si": 0.0, "Hf": 0.59, "Ba": 0.0, "Mg": 0.0}, "threshold_shift_V": 0.974, "largest_force_left_eV_per_angstrom": 0.064, "dopants": {"Ba": {"effective_coordination_number": 5.62, "oxygen_bond_angstrom": 2.702, "share_of_its_oxygens_on_Si": 0.7, "share_of_its_oxygens_on_Hf": 0.37}, "Mg": {"effective_coordination_number": 4.21, "oxygen_bond_angstrom": 2.024, "share_of_its_oxygens_on_Si": 0.64, "share_of_its_oxygens_on_Hf": 0.44}}, "Si_O_Si_bridges": 38, "oxygens_on_one_Si": 20, "O_O_bonds": 0}, "structure_from_the_learned_potentials": {"cell_angstrom": [10.5, 10.5, 30.0], "elements": "O O Si Si O O O O O Si O O O Si Si Si O O Si O Si O O Si O Si O Si O O O O O O O Si Si O Si O Si Si Si O O O Si Si O Si O O O O Si O O Si O O O O O O Si O O O O O Si O Hf O O O O Hf Hf Hf O O O O O Hf O Hf O Hf O O O O Hf Hf O O Hf O O O Hf Hf Hf O O O O Hf O O Hf O O Hf Hf O O O O O O O O Hf O Hf O O O O Hf O O O Hf Hf O Hf O O Hf O Ba O Mg O O O Mg Mg Mg O O O Mg Mg O O O Ba Ba O Ba Ba Ba O", "tags": "010111000101001111101011001110110110000000100001010000011011101101010011221212221111212121112222121211121222112221121122122111121112122122211212111111111111111111111111", "positions_angstrom": [[4.548, 9.423, 6.274], [9.802, 3.32, 9.422], [1.286, 8.733, 8.883], [0.815, 2.706, 9.737], [1.818, 8.141, 13.012], [3.616, 0.632, 10.705], [8.358, 1.677, 8.444], [8.595, 7.397, 7.738], [8.01, 4.345, 7.549], [4.385, 6.766, 10.225], [7.079, 8.586, 5.784], [0.618, 1.93, 11.128], [4.397, 6.359, 8.661], [4.321, 5.8, 7.164], [5.716, 9.007, 12.016], [7.423, 0.37, 13.627], [8.731, 7.979, 10.372], [8.301, 5.868, 12.263], [8.417, 7.393, 11.896], [0.946, 1.65, 8.426], [9.38, 6.983, 9.14], [2.76, 8.645, 8.196], [5.978, 1.238, 9.679], [4.514, 4.224, 11.661], [8.089, 6.135, 5.558], [7.242, 4.876, 6.205], [6.906, 7.928, 12.317], [4.362, 1.702, 9.811], [6.658, 10.381, 12.193], [6.336, 0.711, 5.302], [4.939, 8.286, 10.647], [2.805, 6.602, 10.555], [6.229, 2.314, 7.342], [4.452, 9.164, 12.981], [2.951, 4.514, 12.066], [0.662, 1.818, 6.815], [0.393, 9.435, 6.208], [3.767, 2.085, 8.276], [6.037, 2.273, 5.744], [2.039, 2.406, 6.24], [8.977, 3.139, 8.013], [6.831, 1.205, 8.342], [0.444, 7.627, 13.654], [0.237, 0.528, 5.909], [6.647, 10.227, 7.721], [4.456, 2.57, 5.603], [3.451, 2.866, 6.859], [3.351, 2.818, 18.398], [1.895, 8.942, 5.766], [1.937, 5.252, 10.992], [9.952, 2.892, 6.73], [6.951, 3.549, 5.232], [3.434, 4.455, 7.141], [9.718, 8.455, 5.615], [8.378, 7.651, 6.15], [4.539, 3.184, 10.448], [1.76, 4.031, 9.821], [3.227, 8.516, 6.622], [3.344, 4.475, 18.515], [0.565, 5.696, 11.57], [0.322, 8.492, 15.075], [3.613, 6.975, 6.294], [0.272, 6.07, 14.264], [5.169, 5.665, 11.139], [6.135, 9.835, 6.224], [8.97, 5.572, 9.609], [0.512, 7.299, 9.06], [9.581, 8.123, 12.82], [0.296, 9.447, 7.821], [5.799, 5.492, 6.598], [9.867, 4.682, 14.451], [1.304, 9.471, 10.285], [1.488, 0.153, 23.238], [5.322, 8.907, 22.759], [1.384, 7.163, 21.095], [0.119, 0.157, 24.711], [8.521, 5.574, 19.072], [9.325, 1.903, 24.338], [1.487, 7.153, 23.237], [9.325, 8.901, 24.341], [5.362, 10.31, 16.928], [1.338, 0.099, 21.148], [1.25, 1.365, 14.563], [6.492, 7.076, 21.118], [5.368, 7.156, 24.717], [7.573, 7.343, 19.255], [8.179, 0.153, 24.766], [0.285, 8.81, 20.64], [2.599, 1.903, 22.954], [5.555, 5.174, 20.623], [1.278, 3.813, 21.184], [5.631, 7.318, 16.145], [0.12, 7.156, 24.711], [8.179, 3.654, 24.765], [4.072, 8.902, 24.342], [6.736, 7.153, 23.243], [0.77, 5.387, 19.225], [0.072, 5.409, 22.754], [9.372, 10.484, 18.203], [7.847, 1.903, 22.955], [5.163, 4.361, 16.056], [9.425, 0.442, 20.326], [2.481, 5.266, 20.31], [1.487, 3.653, 23.237], [4.78, 8.539, 20.792], [8.179, 7.152, 24.768], [5.368, 0.155, 24.716], [7.848, 5.404, 22.954], [4.173, 10.358, 20.252], [5.626, 0.274, 18.752], [7.85, 8.902, 22.955], [5.368, 3.655, 24.717], [4.071, 5.403, 24.343], [3.993, 3.998, 20.957], [9.186, 7.535, 20.526], [4.072, 1.902, 24.344], [0.772, 2.066, 16.317], [7.527, 1.206, 18.641], [0.073, 8.908, 22.754], [5.321, 5.408, 22.76], [8.156, 8.755, 17.831], [0.119, 3.654, 24.709], [2.927, 3.654, 24.765], [9.023, 0.678, 13.206], [2.513, 2.154, 19.639], [0.614, 1.894, 20.373], [6.757, 3.584, 21.074], [6.737, 0.152, 23.244], [3.933, 6.722, 20.485], [5.936, 8.74, 19.232], [2.699, 2.349, 16.979], [2.927, 0.153, 24.766], [4.634, 5.902, 17.125], [0.072, 1.908, 22.752], [2.601, 8.904, 22.951], [9.411, 3.217, 20.501], [9.324, 5.403, 24.339], [6.736, 3.654, 23.243], [5.321, 1.908, 22.759], [7.873, 1.815, 20.577], [0.284, 9.155, 18.688], [2.926, 7.153, 24.764], [9.836, 5.242, 20.512], [2.6, 5.404, 22.953], [9.424, 0.008, 10.529], [2.894, 6.743, 16.775], [2.837, 9.376, 11.532], [8.478, 5.034, 15.186], [6.681, 1.57, 14.382], [7.622, 9.624, 14.701], [6.692, 8.958, 16.294], [9.618, 9.96, 14.74], [9.466, 4.713, 11.265], [0.176, 1.695, 18.393], [6.658, 0.356, 21.121], [9.826, 3.719, 13.165], [0.113, 1.977, 13.027], [4.013, 1.899, 21.04], [9.673, 0.668, 16.334], [5.953, 5.901, 18.777], [4.84, 2.191, 18.712], [7.385, 3.036, 16.41], [3.22, 8.732, 15.235], [0.136, 3.824, 15.72], [6.36, 5.843, 13.948], [4.182, 2.224, 14.5], [0.319, 6.625, 16.971], [5.267, 3.776, 12.974]]}, "structure_after_r2SCAN": {"cell_angstrom": [10.5, 10.5, 30.0], "elements": "O O Si Si O O O O O Si O O O Si Si Si O O Si O Si O O Si O Si O Si O O O O O O O Si Si O Si O Si Si Si O O O Si Si O Si O O O O Si O O Si O O O O O O Si O O O O O Si O Hf O O O O Hf Hf Hf O O O O O Hf O Hf O Hf O O O O Hf Hf O O Hf O O O Hf Hf Hf O O O O Hf O O Hf O O Hf Hf O O O O O O O O Hf O Hf O O O O Hf O O O Hf Hf O Hf O O Hf O Ba O Mg O O O Mg Mg Mg O O O Mg Mg O O O Ba Ba O Ba Ba Ba O", "tags": "010111000101001111101011001110110110000000100001010000011011101101010011221212221111212121112222121211121222112221121122122111121112122122211212111111111111111111111111", "positions_angstrom": [[4.548, 9.423, 6.274], [9.839, 3.383, 9.378], [1.286, 8.733, 8.883], [0.833, 2.737, 9.701], [1.752, 8.319, 12.91], [3.608, 0.948, 10.834], [8.358, 1.677, 8.444], [8.595, 7.397, 7.738], [8.01, 4.345, 7.549], [4.336, 6.873, 10.175], [7.079, 8.586, 5.784], [0.603, 1.994, 11.104], [4.397, 6.359, 8.661], [4.321, 5.8, 7.164], [5.623, 9.154, 11.888], [7.243, 0.529, 13.45], [8.749, 8.092, 10.289], [8.368, 6.103, 12.293], [8.386, 7.597, 11.816], [0.946, 1.65, 8.426], [9.373, 7.014, 9.127], [2.76, 8.645, 8.196], [5.956, 1.227, 9.664], [4.746, 4.336, 11.485], [8.089, 6.135, 5.558], [7.242, 4.876, 6.205], [6.848, 8.096, 12.129], [4.406, 1.847, 9.79], [6.521, 10.537, 12.02], [6.336, 0.711, 5.302], [4.801, 8.432, 10.557], [2.792, 6.565, 10.548], [6.229, 2.314, 7.342], [4.397, 9.286, 12.907], [3.162, 4.442, 11.969], [0.662, 1.818, 6.815], [0.393, 9.435, 6.208], [3.767, 2.085, 8.276], [6.037, 2.273, 5.744], [2.039, 2.406, 6.24], [8.977, 3.139, 8.013], [6.831, 1.205, 8.342], [0.38, 7.834, 13.557], [0.237, 0.528, 5.909], [6.647, 10.227, 7.721], [4.456, 2.57, 5.603], [3.451, 2.866, 6.859], [3.187, 2.948, 18.084], [1.895, 8.942, 5.766], [2.041, 5.141, 10.95], [9.952, 2.892, 6.73], [6.951, 3.549, 5.232], [3.434, 4.455, 7.141], [9.718, 8.455, 5.615], [8.378, 7.651, 6.15], [4.772, 3.39, 10.201], [1.887, 3.971, 9.745], [3.227, 8.516, 6.622], [3.161, 4.602, 18.198], [0.665, 5.435, 11.591], [0.234, 8.702, 14.959], [3.613, 6.975, 6.294], [0.142, 6.274, 14.106], [5.236, 5.866, 11.093], [6.135, 9.835, 6.224], [8.914, 5.637, 9.647], [0.512, 7.299, 9.06], [9.529, 8.408, 12.723], [0.296, 9.447, 7.821], [5.799, 5.492, 6.598], [9.705, 4.907, 14.326], [1.332, 9.533, 10.247], [1.286, 0.285, 22.886], [5.121, 9.039, 22.407], [1.176, 7.303, 20.75], [-0.082, 0.289, 24.359], [8.296, 5.674, 18.779], [9.124, 2.035, 23.987], [1.286, 7.285, 22.885], [9.124, 9.033, 23.989], [5.13, 10.427, 16.663], [1.155, 0.224, 20.809], [1.126, 1.53, 14.34], [6.298, 7.205, 20.778], [5.166, 7.288, 24.365], [7.369, 7.467, 18.909], [7.978, 0.285, 24.415], [0.08, 8.96, 20.282], [2.398, 2.035, 22.603], [5.368, 5.296, 20.272], [1.088, 3.944, 20.85], [5.393, 7.495, 15.904], [-0.081, 7.288, 24.36], [7.978, 3.786, 24.414], [3.871, 9.034, 23.99], [6.535, 7.285, 22.891], [0.559, 5.482, 18.907], [-0.129, 5.541, 22.402], [9.175, 10.629, 17.861], [7.646, 2.035, 22.603], [4.888, 4.553, 15.715], [9.235, 0.555, 20.01], [2.287, 5.402, 19.964], [1.286, 3.785, 22.886], [4.581, 8.665, 20.438], [7.978, 7.284, 24.416], [5.167, 0.287, 24.364], [7.647, 5.536, 22.602], [3.978, 10.484, 19.914], [5.446, 0.419, 18.454], [7.649, 9.034, 22.603], [5.167, 3.787, 24.366], [3.87, 5.535, 23.992], [3.798, 4.142, 20.633], [8.986, 7.686, 20.156], [3.871, 2.034, 23.992], [0.612, 2.237, 16.064], [7.351, 1.346, 18.306], [-0.128, 9.04, 22.403], [5.12, 5.54, 22.408], [7.976, 8.891, 17.513], [-0.082, 3.786, 24.358], [2.726, 3.786, 24.414], [8.833, 0.865, 13.037], [2.335, 2.296, 19.323], [0.442, 2.026, 20.046], [6.575, 3.717, 20.736], [6.536, 0.284, 22.892], [3.737, 6.856, 20.135], [5.764, 8.879, 18.911], [2.551, 2.454, 16.681], [2.726, 0.285, 24.414], [4.382, 6.06, 16.833], [-0.129, 2.04, 22.401], [2.4, 9.036, 22.599], [9.224, 3.334, 20.164], [9.122, 5.535, 23.988], [6.535, 3.786, 22.891], [5.12, 2.041, 22.408], [7.703, 1.941, 20.235], [0.113, 9.312, 18.344], [2.725, 7.285, 24.413], [9.63, 5.358, 20.182], [2.398, 5.536, 22.601], [9.467, 0.085, 10.436], [2.66, 6.959, 16.619], [2.811, 9.586, 11.512], [8.369, 5.323, 15.13], [6.442, 1.659, 14.239], [7.464, 9.743, 14.474], [6.479, 9.109, 16.017], [9.44, 10.056, 14.473], [9.407, 4.809, 11.28], [-0.0, 1.819, 18.096], [6.462, 0.491, 20.776], [9.55, 3.851, 13.122], [-0.091, 2.15, 12.908], [3.852, 2.052, 20.678], [9.498, 0.828, 16.031], [5.752, 6.036, 18.44], [4.676, 2.345, 18.442], [7.137, 3.23, 16.103], [3.06, 9.023, 15.177], [0.018, 4.028, 15.545], [6.255, 6.073, 13.79], [3.936, 2.46, 14.016], [0.056, 6.831, 16.774], [5.568, 3.864, 12.741]]}, "run_times": ["melt and quench of 2 cells with the learned potential PET-MAD, 64 runs (168 atoms): 2,081 to 5,093 s each on 4 vCPUs (AMD EPYC, Intel Xeon).", "r²SCAN relaxation, 127 runs (168 atoms): 87 to 958 s each on 16 vCPUs (AMD EPYC, Intel Xeon).", "HSE06 single point, 4 runs (168 atoms): 447 to 773 s each on 16 vCPUs (AMD EPYC, Intel Xeon)."]}